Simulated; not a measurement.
{"formula": "Y2SnSe4", "space_group": "C2/m", "property": "phonon spectrum", "method": {"name": "harmonic phonons by finite displacements in r²SCAN+rVV10", "program": "The DFT code for the forces and phonopy 4.13 for the interpolation, with our own scripts for the force constants and sums", "known_error": "In our tests of r²SCAN on insulators without moments, the highest optical frequency at Γ, without any longitudinal shift, was typically 1.3% from the measured one (91 crystals) and the entropy at 298 K 1.2% (62), with nine in ten within about 6 and 4%, but one soft polar mode was 30% too low."}, "notes": ["The force constants are from frozen waves at 6 distinct wavevectors, on a superlattice that is at least 8 Å across.", "The LO–TO splitting is from Born charges and ε∞ found by perturbation theory with r²SCAN.", "The optical frequencies at Γ are without the shift of the longitudinal modes.", "On a superlattice under 10 Å across the displacements may be off by 5% or more, since it has few of the long waves on which they rest.", "The sums over the modes are given whether or not the crystal survives to each temperature, and leave out anharmonicity and thermal expansion.", "An instability between the calculated wavevectors could be missed, as could a weak one to a uniform strain.", "The Debye temperature is that of a Debye spectrum with the same mean frequency, and can lie far from the usual one, which rests on the sound waves.", "The dispersion's lines are in the reciprocal axes of the conventional cell, and run from Γ up to the wave that doubles the primitive cell. A point with * is interpolated, which is least sure for the lowest branches, and can make a real mode imaginary. At ζ = 0 the longitudinal modes have their shift for that direction. On a superlattice under 10 Å across, a low mode with * can be off by half or more, as one was in our test of HfVGe.", "Wavevectors q are in the reciprocal axes of the conventional cell.", "The values leave out spin–orbit coupling."], "caution": "The crystal's structure or ground state is in some doubt; see the notes after the results.", "structure": {"cell": {"a": 15.382, "b": 4.127, "c": 7.139, "beta": 115.51}, "sites": [["Y", "4i", 0.2691, 0, 0.2793], ["Sn", "2a", 0, 0, 0], ["Se", "4i", 0.1291, 0, 0.4522], ["Se", "4i", 0.3577, 0, 0.0036]], "relaxed_in": "r²SCAN+rVV10", "starting_structure": "a calculated one from the Alexandria database"}, "values": {"has_imaginary_modes": false, "highest_frequency_cm-1": 239, "optical_frequencies_at_gamma_cm-1": [43, 71, 78, 79, 90, 100, 104, 111, 128, 136, 148, 162, 162, 164, 164, 186, 201, 210], "highest_longitudinal_frequency_at_gamma_cm-1": 239, "frequencies_at_zone_boundary_cm-1": {"q = (0, 0, 1/2)": [21, 38, 49, 54, 60, 67, 82, 97, 100, 107, 124, 129, 131, 148, 163, 163, 163, 175, 178, 211, 235], "q = (1, 0, 1/2)": [23, 26, 55, 66, 74, 76, 78, 91, 100, 114, 123, 124, 134, 158, 162, 163, 164, 178, 183, 205, 224], "q = (1/2, 1/2, 0)": [33, 52, 68, 74, 82, 93, 97, 103, 112, 115, 128, 129, 138, 145, 154, 165, 172, 179, 184, 191, 206], "q = (1/2, 1/2, 1/2)": [34, 51, 71, 74, 78, 78, 95, 97, 115, 116, 121, 123, 133, 149, 160, 163, 172, 177, 178, 199, 212], "q = (1, 0, 0)": [37, 38, 45, 51, 64, 65, 77, 103, 114, 117, 120, 125, 136, 148, 162, 163, 166, 173, 191, 198, 231]}, "dispersion_cm-1": {"(ζ, 0, 0)": {"ζ = 0": [0, 0, 0, 43, 78, 79, 84, 99, 104, 111, 128, 136, 145, 148, 162, 164, 164, 169, 186, 210, 230], "ζ = 1/4*": [12, 15, 22, 43, 76, 79, 80, 99, 105, 111, 128, 136, 141, 148, 162, 163, 165, 169, 188, 209, 230], "ζ = 1/2*": [23, 28, 42, 42, 70, 72, 78, 101, 108, 112, 127, 132, 137, 148, 162, 163, 166, 169, 190, 205, 231], "ζ = 3/4*": [32, 38, 41, 56, 61, 67, 77, 102, 112, 116, 123, 126, 137, 148, 162, 163, 166, 172, 191, 200, 231], "ζ = 1": [37, 38, 45, 51, 64, 65, 77, 103, 114, 117, 120, 125, 136, 148, 162, 163, 166, 173, 191, 198, 231]}, "(0, ζ, 0)": {"ζ = 0": [0, 0, 0, 54, 71, 78, 79, 90, 100, 111, 127, 128, 136, 148, 162, 164, 164, 186, 201, 210, 225], "ζ = 1/4*": [21, 40, 68, 72, 75, 87, 88, 101, 106, 119, 123, 126, 131, 149, 151, 167, 177, 179, 185, 197, 220], "ζ = 1/2*": [37, 53, 65, 79, 81, 95, 96, 104, 106, 119, 129, 129, 133, 145, 156, 169, 170, 180, 182, 194, 204], "ζ = 3/4*": [51, 52, 59, 60, 80, 83, 94, 105, 109, 113, 122, 134, 136, 148, 155, 166, 171, 177, 187, 199, 204], "ζ = 1": [37, 38, 45, 51, 64, 65, 77, 103, 114, 117, 120, 125, 136, 148, 162, 163, 166, 173, 191, 198, 231]}, "(0, 0, ζ)": {"ζ = 0": [0, 0, 0, 43, 78, 79, 84, 99, 100, 104, 111, 128, 136, 148, 162, 162, 164, 186, 193, 210, 239], "ζ = 1/8*": [12, 14, 24, 43, 72, 77, 83, 99, 104, 105, 112, 128, 133, 148, 162, 163, 164, 183, 193, 209, 239], "ζ = 1/4*": [22, 26, 43, 47, 61, 72, 79, 97, 106, 108, 117, 129, 129, 149, 162, 163, 165, 178, 189, 209, 238], "ζ = 3/8*": [24, 35, 45, 54, 65, 65, 79, 95, 105, 107, 123, 129, 129, 150, 163, 163, 163, 175, 183, 210, 236], "ζ = 1/2": [21, 38, 49, 54, 60, 67, 82, 97, 100, 107, 124, 129, 131, 148, 163, 163, 163, 175, 178, 211, 235]}}, "density_of_states": {"bin_width_cm-1": 20, "percent_of_modes": [0, 4, 8, 12, 10, 13, 13, 8, 16, 7, 5, 2]}, "mean_frequency_cm-1": 123, "mean_frequency_by_element_cm-1": {"Y": 139, "Sn": 75, "Se": 127}, "debye_temperature_of_the_mean_frequency_K": 235, "widest_gap_cm-1": 0, "zero_point_energy_meV_per_atom": 22.8, "vibrational_free_energy_meV_per_atom": {"50 K": 22, "100 K": 16, "200 K": -10, "298 K": -48, "600 K": -206, "1000 K": -476}, "vibrational_entropy_J_per_K_mol_atoms": {"50 K": 6.3, "100 K": 16.8, "200 K": 31.7, "298 K": 41.2, "600 K": 58.3, "1000 K": 71.0}, "isochoric_heat_capacity_J_per_K_mol_atoms": {"50 K": 10.8, "100 K": 19.0, "200 K": 23.2, "298 K": 24.1, "600 K": 24.7, "1000 K": 24.9}, "isochoric_specific_heat_at_298_K_J_per_g_K": 0.276, "mean_on_site_force_constant_N_per_m": {"Y": 118, "Sn": 49, "Se": 83}, "rms_displacement_along_one_axis_at_298_K_Å": {"Y": 0.109, "Sn": 0.142, "Se": 0.108}, "rms_displacement_along_one_axis_at_0_K_Å": {"Y": 0.043, "Sn": 0.048, "Se": 0.045}, "rms_displacement_by_axis_at_298_K_Å": {"Y": {"a": 0.128, "b": 0.095, "c": 0.093}, "Sn": {"a": 0.148, "b": 0.137, "c": 0.143}, "Se": {"a": 0.116, "b": 0.103, "c": 0.102}}}, "ground_state": {"method": "r²SCAN+rVV10", "program": "dft", "energy_above_hull_meV_per_atom": 70, "magnetic_order": "none"}, "notes_on_the_results": {"notes": ["The zone's boundary is listed only where a wave doubles the cell. The softest mode there has 52% of its kinetic energy on Se, 24% on Sn and 24% on Y.", "The spectrum has no gap wider than 6 cm⁻¹.", "The remaining notes are on the crystal's structure and ground state.", "At its size, the gap in r²SCAN+rVV10 is typically 20 to 40% too narrow, by our tests, and can be under half the real one."]}, "run_times": {"this_property": ["r²SCAN+rVV10 single point, 65 runs: from 9 s (7 atoms, 288 k-points) to 38 s (14 atoms, 144 k-points) on 16 vCPUs (AMD EPYC), summing to 26 min.", "r²SCAN DFPT permittivity and Born charges with their ground state (7 atoms, 135 k-points, further k-points of its own for the field's response): 24 s on 16 vCPUs (AMD EPYC).", "phonopy, phonon spectrum and thermal properties from given force constants (7 atoms): 3 s on 4 vCPUs (AMD EPYC).", "phonopy, phonon density of states from given force constants (7 atoms): 2 s on 4 vCPUs (AMD EPYC).", "phonopy, phonon dispersion from given force constants (7 atoms): 2 s on 4 vCPUs (AMD EPYC).", "Together these used 7.1 vCPU-hours."]}}